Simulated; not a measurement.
{"formula": "Mn3Ru", "space_group": "Cmcm", "property": "electric field gradients and quadrupole couplings", "method": {"name": "r²SCAN", "program": "dft", "known_error": "In our tests on 74 crystals, none a known magnet or with a U, 83 quadrupole couplings lay typically 10% from the measured ones, but small ones can be far off, and in four salts with nearly degenerate d orbitals Fe's Mössbauer splittings were mostly 1.6 to 3 times too large."}, "notes": ["The gradients are for atoms at rest. Vzz is the tensor's principal value of largest size. A coupling is the size of eQVzz/h, for the isotope's tabulated quadrupole moment Q (Stone, IAEA, INDC(NDS)-0833, 2021). A site's number counts its element's sites in the structure's order.", "The gradients are those of the magnetic state, whose order, uneven filling of the orbitals or slight distortion can give a site a gradient or an asymmetry that the structure's symmetry forbids. Where it makes a site's atoms differ, the largest is given. An NQR line leaves out the hyperfine field of that order, which would split it.", "The remaining notes are on the crystal's structure and ground state.", "r²SCAN can give a metal moments that are too large, or that the real one lacks, and can choose the wrong order.", "r²SCAN's large moments on Mn made several metals' volumes over 5% too large in our tests."], "caution": "Some of these results are doubtful; see the notes after them.", "structure": {"cell": {"a": 5.679, "b": 8.98, "c": 4.354}, "sites": [["Mn", "4c", 0, 0.1618, 0.25], ["Mn", "8g", 0.2438, 0.8989, 0.25], ["Ru", "4c", 0, 0.6404, 0.25]], "relaxed_in": "r²SCAN", "starting_structure": "a calculated one, made by putting other elements into a structure from the Materials Project or the Crystallography Open Database and relaxing it with the learned potential PET-OMat"}, "values": {"sites": {"Mn1": {"Vzz_1e21_V_per_m2": -0.84, "asymmetry": 0.8, "Vzz_axis": "along c", "isotope": "55Mn", "quadrupole_coupling_size_MHz": 6.69, "highest_NQR_line_MHz": 1.83}, "Mn2": {"Vzz_1e21_V_per_m2": 2.25, "asymmetry": 0.75, "Vzz_axis": "at 16° to its shortest bond (to Mn)", "isotope": "55Mn", "quadrupole_coupling_size_MHz": 17.9, "highest_NQR_line_MHz": 4.95}, "Ru": {"Vzz_1e21_V_per_m2": -0.3, "asymmetry": 0.41, "isotope": "101Ru", "quadrupole_coupling_size_MHz": 3.35, "highest_NQR_line_MHz": 0.974}}}, "ground_state": {"method": "r²SCAN", "program": "dft", "energy_above_hull_meV_per_atom": 19, "magnetic_order": "ferrimagnetic"}, "notes_on_the_results": {"notes": ["By Löwdin's projections, Mn1's d orbitals hold 5.54 electrons, and dxy + dx²−y² − (dxz + dyz)/2 − dz² is −0.01, with z along the axis of Vzz; Mn2's d orbitals hold 5.59 electrons, and dxy + dx²−y² − (dxz + dyz)/2 − dz² is 0.00, with z along the axis of Vzz. These counts move charge from anions to cations, so they compare only between sites with like neighbours, and to about 0.03 electron. A positive imbalance makes Vzz more positive, but uneven p orbitals, which aren't counted, often outweigh it.", "At Ru, a coarser mesh of k-points may change the gradient by up to a quarter, or by 0.04 × 10²¹ V/m² where it is small.", "The remaining notes are on the crystal's structure and ground state.", "The crystal's relaxation began in space group P6_3/mmc with 8 atoms in the primitive cell, and didn't keep that symmetry.", "The crystal lies 19 meV per atom above another structure of this formula, one from our own calculations in space group P4/mmm.", "A non-collinear magnetic order, of which none was calculated, is likely to be lower."]}, "run_times": {"this_property": ["r²SCAN single point with electric field gradients, 2 runs (8 atoms, spin-polarised): 54 s (1,728 k-points) and 1.8 min (3,510 k-points) on 16 vCPUs.", "r²SCAN single point (8 atoms, 768 k-points, spin-polarised): 40 s on 16 vCPUs (AMD EPYC).", "Together these used 53 vCPU-minutes."]}}